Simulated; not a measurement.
{"formula": "Ca2LaPt3", "space_group": "Cmmm", "property": "relaxed structure and formation energy", "method": {"name": "r²SCAN", "program": "our DFT code", "known_error": "On alloys and other crystals with few anions or none in our tests, it missed measured formation enthalpies by 0.05 eV per atom and volumes by 1.5% on average. Its competing phases and elements may have used any of our builds. Put on one zero, their energies agreed within 0.13 meV per atom in nine of ten, but about one magnetic run in fifty ended in another state."}, "notes": ["A learned potential took the relaxation's first steps, and DFT finished it. No distortion of lower symmetry was looked for, except any that an order of spins or orbitals brings, so the crystal may be unstable against one.", "The values with spin–orbit coupling rest on a further run, with no atom moved. All the others leave it out. In our tests on six compounds, our DFT code and VASP differed by 0.01 eV per atom on average in the coupling's effect on the formation energy.", "The hull is built from a list of measured and predicted phases of these elements, in the same method. Most of those were relaxed by a learned potential and then loosely by DFT, which in a few left the potential's cell as it was.", "In our tests the cohesive energies of 22 transition metals missed by 0.4 eV per atom on average, and a compound carries its elements' errors in proportion.", "The states at the Fermi level are averaged over about 0.1 eV.", "A label such as Ca1 counts that element's sites, in the structure's order.", "The formation energy is relative to fcc Ca, double hcp La and fcc Pt.", "Our list of phases has no other structure of this formula, so none was compared."], "structure": {"cell": {"a": 5.021, "b": 15.018, "c": 7.038}, "sites": [["Ca", "2a", 0, 0, 0], ["Ca", "2d", 0, 0, 0.5], ["Ca", "4i", 0, 0.3333, 0], ["La", "4j", 0, 0.338, 0.5], ["Pt", "4l", 0, 0.5, 0.2439], ["Pt", "8n", 0, 0.1683, 0.2505]], "relaxed_in": "r²SCAN", "before_relaxation": {"source": "a calculated one from the Alexandria database", "space_group": "Cmmm", "cell": {"a": 5.037, "b": 15.098, "c": 7.096}, "sites": [["Ca", "2a", 0, 0, 0], ["Ca", "2d", 0, 0, 0.5], ["Ca", "4i", 0, 0.3333, 0], ["La", "4j", 0, 0.3378, 0.5], ["Pt", "4l", 0, 0.5, 0.2457], ["Pt", "8n", 0, 0.169, 0.2532]]}}, "values": {"formation_energy_eV_per_atom": -1.043, "energy_above_hull_meV_per_atom": 46, "cohesive_energy_eV_per_atom": 5.23, "band_gap_eV": 0.0, "states_at_fermi_level_per_eV_per_atom": 0.34, "unenhanced_sommerfeld_coefficient_mJ_per_K2_per_mol_of_atoms": 0.81, "density_g_per_cm3": 10.07, "volume_Å3_per_atom": 22.11, "magnetic_order": "none", "formation_energy_with_spin_orbit_eV_per_atom": -0.982, "band_gap_with_spin_orbit_eV": 0.0, "states_at_fermi_level_with_spin_orbit_per_eV_per_atom": 0.34, "dimensions_of_bonding": 3, "is_polar": false, "nearest_neighbours_Å": {"Ca–Pt": 3.03, "La–Pt": 3.03}, "neighbours": {"Ca1": "8 Pt (4 at 3.04 and 4 at 3.08 Å) and 6 Ca (2 at 3.52 and 4 at 3.55 Å)", "Ca2": "8 Pt (4 at 3.08 and 4 at 3.09 Å), 4 La at 3.50 Å and 2 Ca at 3.52 Å", "Ca3": "8 Pt (2 at 3.03, 2 at 3.04 and 4 at 3.07 Å), 2 La at 3.52 Å and 4 Ca (2 at 3.54 and 2 at 3.55 Å)", "La": "8 Pt (2 at 3.03, 4 at 3.07 and 2 at 3.09 Å), 4 Ca (2 at 3.50 and 2 at 3.52 Å) and 2 La at 3.64 Å", "Pt1": "2 La at 3.03 Å, 6 Ca (2 at 3.03, 2 at 3.04 and 2 at 3.09 Å) and 6 Pt (1 at 3.43, 4 at 3.56 and 1 at 3.61 Å)", "Pt2": "5 Ca (1 at 3.04, 2 at 3.07 and 2 at 3.08 Å), 3 La (2 at 3.07 and 1 at 3.09 Å) and 6 Pt (3 at 3.51, 1 at 3.53 and 2 at 3.56 Å)"}, "lowest_mixture_of_other_formulas": [{"formula": "CaLaPt2", "space_group": "Amm2", "share_of_atoms": 0.667, "formation_energy_eV_per_atom": -1.148, "structure_is_from": "Alexandria"}, {"formula": "CaPt", "space_group": "P6_3/mmc", "share_of_atoms": 0.333, "formation_energy_eV_per_atom": -0.971, "structure_is_by_analogy": true}], "energy_above_that_mixture_meV_per_atom": 46}, "notes_on_the_results": {"notes": ["The relaxed crystal is itself among the listed phases, one from Alexandria.", "No lower state came from starting with parallel spins."]}, "run_times": {"relaxation_and_ground_state": ["The learned potential PET-MAD, first guess at the structure, which DFT may not use (12 atoms): 9 s on 4 vCPUs (AMD EPYC).", "Our DFT code, r²SCAN single point, 5 runs (12 atoms): from 16 s (144 k-points, light settings) to 35 s (320 k-points) on 4 vCPUs (AMD EPYC), summing to 2.0 min.", "Our DFT code, r²SCAN relaxation (12 atoms, 144 k-points, 4 steps): 10 s on 16 vCPUs (AMD EPYC).", "Our DFT code, r²SCAN single point with band energies (12 atoms, 162 k-points, bands at 190 k-points): 16 s on 16 vCPUs (AMD EPYC).", "Our DFT code, r²SCAN single point with density of states (12 atoms, 72 k-points, 576-point k-mesh for the density of states): 14 s on 16 vCPUs (AMD EPYC).", "Our DFT code, r²SCAN+SOC single point with density of states (12 atoms, 72 k-points, 576-point k-mesh for the density of states): 55 s on 16 vCPUs (AMD EPYC).", "Together these used 34 vCPU-minutes."]}}